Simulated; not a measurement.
{"formula": "Mg4NiPt2", "space_group": "R-3m", "property": "electric field gradients and quadrupole couplings", "method": {"name": "r²SCAN", "program": "dft", "known_error": "These runs use's own PAW data, which differ from the ground state's."}, "notes": ["The gradients are for atoms at rest. Vzz is the tensor's principal value of largest size. A coupling is the size of eQVzz/h, for the isotope's tabulated quadrupole moment Q (Stone, IAEA, INDC(NDS)-0833, 2021). A site's number counts its element's sites in the structure's order.", "Spin–orbit coupling is left out, which can move the gradients at and beside Pt. In our tests it moved some heavy elements' by next to nothing, and Bi's in Bi₂Se₃ by over half.", "We haven't compared a gradient at Pt with measurement, so the known error doesn't cover it."], "caution": "Some of these results are doubtful; see the notes after them.", "values": {"sites": {"Mg1": {"Vzz_1e21_V_per_m2": -1.15, "asymmetry": 0.0, "isotope": "25Mg", "quadrupole_coupling_size_MHz": 5.55, "highest_NQR_line_MHz": 1.67}, "Mg2": {"Vzz_1e21_V_per_m2": 1.23, "asymmetry": 0.0, "isotope": "25Mg", "quadrupole_coupling_size_MHz": 5.94, "highest_NQR_line_MHz": 1.78}, "Ni": {"Vzz_1e21_V_per_m2": null}, "Pt": {"Vzz_1e21_V_per_m2": 3.7, "asymmetry": 0.0, "Vzz_axis": "along c (towards a neighbouring Mg)"}}}, "structure": {"cell": {"a": 4.41, "c": 21.06}, "sites": [["Mg", "6c", 0, 0, 0.1278], ["Mg", "6c", 0, 0, 0.381], ["Ni", "3a", 0, 0, 0], ["Pt", "6c", 0, 0, 0.2556]], "relaxed_in": "r²SCAN", "starting_structure": "a calculated one from the Alexandria database"}, "ground_state": {"method": "r²SCAN", "program": "dft", "energy_above_hull_meV_per_atom": 55, "magnetic_order": "none"}, "notes_on_the_results": {"notes": ["In 10²¹ V/m², Vzz comes out as −0.08 (asymmetry 0.00) at Ni. That isn't given as a value, since it changes much with the k-points.", "By Löwdin's projections in the DFT code, Pt's d orbitals hold 9.54 electrons, and dxy + dx²−y² − (dxz + dyz)/2 − dz² is −0.01, with z along the axis of Vzz. These counts move charge from anions to cations, so they compare only between sites with like neighbours, and to about 0.03 electron. A positive imbalance makes Vzz more positive, but uneven p orbitals, which aren't counted, often outweigh it.", "The gradient at Pt is what is left of large parts that cancel.", "At Mg1 and Mg2, a coarser mesh of k-points may change the gradient by up to a quarter, or by 0.04 × 10²¹ V/m² where it is small."]}, "run_times": {"this_property": ["r²SCAN single point with electric field gradients (7 atoms, 4,000 k-points): 46 s on 4 vCPUs (Intel Xeon).", "r²SCAN single point with electric field gradients on a coarser k-mesh as a check (7 atoms, 1,728 k-points): 51 s on 4 vCPUs (Intel Xeon).", "r²SCAN single point (7 atoms, 864 k-points): 20 s on 4 vCPUs (AMD EPYC).", "Together these used 7.8 vCPU-minutes."]}}